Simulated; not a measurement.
{"material": "amorphous SiO₂/largely crystalline HfO₂ with an oxide layer of 50% P and 50% V, at 10.9×10¹⁴ cations/cm²", "family": "thinner and thicker dipole layers between amorphous silica and largely crystalline hafnia", "design": {"dopant": "P", "codopant": "V", "share": 50, "cations": 12}, "added_cations_1e14_per_cm2": {"P": 5.44, "V": 5.44}, "method": "Learned potentials made this structure. NEP89 quenched the two films, and PET-MAD relaxed them, and then, with every mass set to 25 u, melted the middle of the stack at 5000 K, held it at 3200 K for 4.5 ps, cooled it to 1400 K in 9 ps and then to 100 K, and relaxed it. r²SCAN at 500 eV (PAW, Γ point, dipole correction) then relaxed it for up to 12 steps, towards 0.12 eV/Å. Atoms tagged 0 stayed where the potentials put them, and those tagged 2 moved as one body. The undoped stacks' and crystalline oxides' values were calculated beforehand in the DFT code, with the same PAW files. A threshold shift is the vacuum step of a blank, which is the same stack with a layer of HfO₂, less this stack's. In trials with P alone, at eight cations a cell, no chain of bonds joined the silica to the hafnia in 3 of 16 cells. The shift of such a cell is that of two separate faces with the oxide between them, and not of a bonded gate stack. The blank's layer has as many cations as this one. What HSE06 adds to the blank is taken from a blank with eight. No cell was tested for whether bonds still join the silica to the hafnia.", "check_against_measurements": "At this dose the method failed its check. With La, Al and Y, mean shifts from the blank were 0.37 V off, where predicting no shift gives 0.29, though the three came out in the measured order. From the stack with no layer, which wasn't the check's zero, they were 0.20 V off. The measured values were interpolated or scaled from other doses, and the other elements and quantities are unchecked at this one. No measured shift was compared for P. No measured shift was compared for V.", "limits": "There is no silicon channel, gate metal or fixed charge, and the layer was put at the interface by hand. The potentials have no explicit long-range electrostatics. PET-MAD's energies favour large dipoles more than r²SCAN's do, so it probably exaggerates differences between layers. The slab's free faces can set its gap. The melt's height is fixed by an assumed volume for each oxide, which the added thickness mostly repeats.", "note": "This is one small glass. Its step scatters from glass to glass by 0.6 to 1.2 V, depending on the layer, so only the mean of many is a prediction. A state's shares are as the DFT code divides it among the atoms, and another division would give other shares.", "zero_of_the_shifts": "The blank only adds HfO₂ to HfO₂, which should shift nothing, yet its vacuum step lies 0.41 ± 0.05 V from that of the stack with no layer, for an unknown cause. So the zero of these shifts is unsure by about that much, and those from the blank were mostly more negative than the measured ones.", "r2SCAN": {"vacuum_step_hafnia_less_silica_eV": -1.351, "slab_gap_eV": 1.758, "highest_filled_state_shares": {"O": 0.95, "Si": 0.0, "Hf": 0.05, "V": 0.0, "P": 0.0}, "lowest_empty_state_shares": {"O": 0.26, "Si": 0.0, "Hf": 0.01, "V": 0.72, "P": 0.01}, "threshold_shift_V": -0.459, "largest_force_left_eV_per_angstrom": 0.076, "dopants": {"P": {"effective_coordination_number": 3.9, "oxygen_bond_angstrom": 1.532, "share_of_its_oxygens_on_Si": 0.14, "share_of_its_oxygens_on_Hf": 0.27}, "V": {"effective_coordination_number": 3.74, "oxygen_bond_angstrom": 1.726, "share_of_its_oxygens_on_Si": 0.12, "share_of_its_oxygens_on_Hf": 0.21}}, "Si_O_Si_bridges": 45, "oxygens_on_one_Si": 6, "O_O_bonds": 0}, "structure_from_the_learned_potentials": {"cell_angstrom": [10.5, 10.5, 32.0], "elements": "O Si Si Si O O O Si O O O Si Si O Si O Si Si Si O Si O O Si O O O Si Si O O O O O Si O O Si O O Si O O O O Si O O Si O O O O Si O Si O O O Si Si O O Si O O O O O O O O Hf O O Hf O O O O Hf O O Hf Hf O Hf O O O Hf O Hf O O O O O Hf O Hf O O O Hf O O Hf O O Hf Hf O O Hf O O O O Hf Hf O O O O Hf O Hf O O Hf O O O Hf O O O Hf O Hf O O Hf O V P V O O P O O O O P O O O O O O O V O P O O O P O V O O O O O O O O O O O V V P", "tags": "111000111110010001101110010110011100010110000011001010110000011100100001212122111212211222111112212121112212111121222211221111222212112222221121111111111111111111111111111111111111111111", "positions_angstrom": [[3.993, 8.998, 11.044], [4.658, 7.583, 11.467], [6.668, 6.981, 9.157], [1.159, 3.825, 6.001], [6.919, 7.622, 6.017], [6.469, 1.469, 6.238], [10.319, 4.247, 9.989], [9.908, 4.267, 11.568], [10.196, 0.134, 12.504], [5.745, 4.464, 11.62], [3.679, 1.171, 10.825], [8.874, 3.632, 6.326], [10.361, 4.846, 8.502], [5.463, 9.957, 14.326], [3.841, 4.795, 5.805], [1.033, 4.197, 7.588], [7.846, 0.888, 6.916], [7.144, 1.202, 9.936], [4.27, 10.326, 10.109], [4.77, 3.497, 5.406], [7.082, 4.325, 10.694], [7.946, 0.943, 11.345], [2.189, 0.789, 12.856], [8.081, 8.376, 6.901], [1.217, 0.791, 8.238], [0.263, 5.395, 12.394], [1.856, 8.238, 7.419], [4.911, 0.96, 14.813], [0.538, 10.457, 9.422], [8.982, 2.022, 6.62], [10.392, 9.069, 8.87], [5.97, 7.506, 10.53], [5.824, 0.264, 10.02], [6.638, 3.333, 17.394], [2.26, 1.358, 7.135], [3.602, 4.779, 7.404], [3.718, 9.927, 8.628], [9.526, 1.256, 11.56], [2.317, 4.683, 5.213], [8.318, 4.556, 11.703], [4.149, 4.55, 11.342], [7.567, 8.204, 8.46], [1.594, 2.268, 5.986], [10.159, 4.002, 5.375], [4.715, 6.122, 5.483], [6.066, 3.047, 6.289], [1.684, 3.564, 18.083], [7.038, 2.845, 10.0], [0.318, 7.854, 7.894], [0.245, 6.421, 8.668], [1.497, 10.015, 10.657], [8.157, 9.908, 6.359], [3.27, 3.43, 12.17], [4.162, 3.597, 8.346], [0.414, 5.277, 16.767], [3.384, 1.773, 12.307], [7.372, 3.883, 5.765], [3.384, 2.216, 7.947], [7.768, 0.681, 8.501], [3.17, 9.232, 7.252], [5.41, 7.195, 6.493], [3.935, 4.092, 9.821], [7.263, 5.531, 9.599], [1.213, 10.088, 12.271], [5.585, 6.609, 8.008], [2.811, 0.039, 6.359], [10.038, 1.054, 10.031], [9.612, 7.793, 6.773], [8.996, 4.578, 7.649], [4.389, 8.449, 6.561], [5.712, 3.369, 7.861], [4.971, 7.814, 13.074], [4.13, 10.428, 26.359], [6.61, 10.184, 21.088], [5.602, 10.429, 24.974], [3.072, 10.338, 22.595], [2.837, 8.685, 26.731], [8.122, 6.927, 24.779], [4.251, 8.632, 22.994], [6.83, 8.627, 23.147], [5.525, 8.6, 21.419], [8.125, 3.428, 24.781], [1.773, 7.198, 20.983], [4.13, 3.428, 26.361], [6.714, 5.181, 25.265], [4.301, 6.932, 20.849], [3.251, 3.3, 22.634], [5.597, 6.929, 24.972], [0.031, 1.678, 26.782], [0.03, 8.68, 26.784], [0.483, 1.874, 21.506], [9.855, 6.643, 21.619], [0.724, 5.224, 21.064], [9.22, 1.433, 22.258], [3.676, 9.468, 20.695], [2.876, 10.429, 24.773], [5.278, 8.677, 26.787], [1.697, 8.495, 23.156], [9.382, 3.428, 26.362], [3.687, 0.937, 15.829], [1.463, 5.183, 25.26], [9.777, 10.154, 17.856], [9.982, 3.798, 21.85], [1.641, 1.961, 23.179], [1.467, 1.68, 25.258], [0.346, 6.932, 24.969], [4.388, 5.115, 22.764], [6.717, 1.678, 25.267], [6.939, 1.656, 23.212], [9.322, 9.672, 20.405], [2.899, 8.105, 19.359], [8.191, 7.07, 22.694], [5.602, 3.429, 24.975], [6.865, 6.995, 21.171], [1.466, 8.681, 25.257], [0.351, 10.43, 24.968], [0.028, 5.18, 26.784], [5.275, 5.18, 26.787], [3.139, 1.754, 18.918], [8.124, 3.234, 22.614], [9.38, 6.929, 26.361], [8.128, 10.422, 24.781], [7.228, 5.21, 23.075], [9.941, 1.415, 15.367], [4.083, 1.535, 22.522], [7.889, 10.439, 22.542], [2.874, 3.431, 24.777], [9.384, 10.426, 26.361], [8.088, 5.181, 26.735], [8.091, 1.681, 26.736], [0.342, 8.616, 21.594], [2.834, 5.185, 26.731], [0.144, 1.139, 19.605], [0.938, 9.134, 19.517], [6.715, 8.679, 25.265], [2.87, 6.938, 24.775], [0.349, 3.431, 24.969], [2.838, 1.682, 26.73], [4.127, 6.931, 26.36], [5.278, 1.678, 26.787], [3.125, 6.865, 22.631], [1.77, 5.236, 22.922], [8.088, 8.678, 26.737], [5.833, 5.171, 21.242], [1.291, 1.106, 17.105], [2.954, 0.815, 17.529], [10.269, 10.169, 19.289], [5.683, 7.301, 17.007], [9.485, 7.2, 14.235], [4.842, 7.923, 15.551], [5.64, 8.432, 14.305], [7.016, 3.61, 21.105], [9.296, 8.851, 22.844], [1.283, 8.562, 12.86], [1.902, 3.281, 20.955], [0.905, 6.829, 16.601], [7.227, 7.899, 16.973], [8.015, 1.332, 17.199], [6.199, 1.725, 15.499], [10.026, 2.718, 12.076], [10.358, 4.897, 19.205], [4.273, 3.971, 17.958], [3.033, 9.721, 17.994], [8.694, 8.052, 15.552], [5.543, 1.028, 17.83], [5.701, 4.478, 17.881], [4.783, 7.726, 18.329], [9.847, 3.161, 17.444], [1.791, 7.145, 17.814], [6.578, 1.731, 17.048], [1.505, 6.955, 15.263], [3.11, 3.713, 19.414], [9.604, 7.65, 11.684], [10.014, 7.558, 16.748], [4.34, 3.69, 20.638], [7.056, 7.97, 14.37], [6.166, 5.18, 19.117], [4.587, 1.64, 13.395], [5.766, 5.526, 16.719], [8.938, 9.563, 15.303], [1.257, 10.483, 21.71], [3.81, 6.171, 11.47], [2.517, 5.254, 19.691], [9.964, 1.376, 16.921], [0.06, 7.175, 12.832], [0.34, 4.226, 17.922]]}, "structure_after_r2SCAN": {"cell_angstrom": [10.5, 10.5, 32.0], "elements": "O Si Si Si O O O Si O O O Si Si O Si O Si Si Si O Si O O Si O O O Si Si O O O O O Si O O Si O O Si O O O O Si O O Si O O O O Si O Si O O O Si Si O O Si O O O O O O O O Hf O O Hf O O O O Hf O O Hf Hf O Hf O O O Hf O Hf O O O O O Hf O Hf O O O Hf O O Hf O O Hf Hf O O Hf O O O O Hf Hf O O O O Hf O Hf O O Hf O O O Hf O O O Hf O Hf O O Hf O V P V O O P O O O O P O O O O O O O V O P O O O P O V O O O O O O O O O O O V V P", "tags": "111000111110010001101110010110011100010110000011001010110000011100100001212122111212211222111112212121112212111121222211221111222212112222221121111111111111111111111111111111111111111111", "positions_angstrom": [[4.018, 8.98, 11.035], [4.645, 7.538, 11.415], [6.685, 6.965, 9.143], [1.159, 3.825, 6.001], [6.919, 7.622, 6.017], [6.469, 1.469, 6.238], [10.335, 4.2, 9.967], [9.963, 4.208, 11.553], [10.245, 0.06, 12.468], [5.787, 4.491, 11.605], [3.663, 1.161, 10.759], [8.874, 3.632, 6.326], [10.361, 4.846, 8.502], [5.746, 9.773, 14.15], [3.841, 4.795, 5.805], [1.033, 4.197, 7.588], [7.846, 0.888, 6.916], [7.166, 1.189, 9.947], [4.288, 10.311, 10.094], [4.77, 3.497, 5.406], [7.134, 4.325, 10.694], [7.971, 0.897, 11.349], [2.24, 0.764, 12.831], [8.081, 8.376, 6.901], [1.217, 0.791, 8.238], [0.419, 5.269, 12.349], [1.856, 8.238, 7.419], [5.131, 0.755, 14.609], [0.555, 10.444, 9.417], [8.982, 2.022, 6.62], [10.392, 9.069, 8.87], [5.976, 7.475, 10.514], [5.842, 0.254, 10.037], [6.878, 3.144, 17.113], [2.26, 1.358, 7.135], [3.602, 4.779, 7.404], [3.718, 9.927, 8.628], [9.552, 1.204, 11.562], [2.317, 4.683, 5.213], [8.381, 4.55, 11.695], [4.187, 4.52, 11.341], [7.567, 8.204, 8.46], [1.594, 2.268, 5.986], [10.159, 4.002, 5.375], [4.715, 6.122, 5.483], [6.066, 3.047, 6.289], [1.873, 3.266, 17.64], [7.074, 2.835, 10.021], [0.318, 7.854, 7.894], [0.245, 6.421, 8.668], [1.535, 9.986, 10.628], [8.157, 9.908, 6.359], [3.365, 3.381, 12.205], [4.162, 3.597, 8.346], [0.573, 4.969, 16.328], [3.445, 1.721, 12.264], [7.372, 3.883, 5.765], [3.384, 2.216, 7.947], [7.768, 0.681, 8.501], [3.17, 9.232, 7.252], [5.41, 7.195, 6.493], [3.95, 4.045, 9.834], [7.302, 5.527, 9.589], [1.276, 10.051, 12.244], [5.585, 6.609, 8.008], [2.811, 0.039, 6.359], [10.058, 1.036, 10.034], [9.612, 7.793, 6.773], [8.996, 4.578, 7.649], [4.389, 8.449, 6.561], [5.712, 3.369, 7.861], [4.956, 7.677, 13.027], [4.18, 10.034, 25.981], [6.673, 9.789, 20.705], [5.652, 10.035, 24.596], [3.118, 9.945, 22.225], [2.887, 8.291, 26.353], [8.172, 6.533, 24.402], [4.309, 8.251, 22.622], [6.881, 8.241, 22.77], [5.594, 8.21, 21.035], [8.175, 3.034, 24.403], [1.828, 6.807, 20.6], [4.18, 3.034, 25.984], [6.764, 4.787, 24.887], [4.367, 6.524, 20.538], [3.298, 2.917, 22.265], [5.647, 6.535, 24.594], [0.081, 1.284, 26.404], [0.08, 8.286, 26.406], [0.539, 1.494, 21.112], [9.919, 6.249, 21.267], [0.779, 4.847, 20.69], [9.26, 1.041, 21.806], [3.713, 9.079, 20.338], [2.926, 10.035, 24.395], [5.328, 8.283, 26.409], [1.742, 8.103, 22.772], [9.432, 3.034, 25.984], [3.911, 0.645, 15.62], [1.513, 4.789, 24.882], [9.915, 9.792, 17.441], [10.041, 3.41, 21.44], [1.671, 1.585, 22.788], [1.517, 1.286, 24.88], [0.396, 6.538, 24.591], [4.437, 4.721, 22.436], [6.767, 1.284, 24.889], [7.002, 1.274, 22.83], [9.396, 9.27, 19.963], [2.965, 7.741, 19.011], [8.254, 6.693, 22.322], [5.652, 3.035, 24.597], [6.942, 6.616, 20.809], [1.516, 8.287, 24.879], [0.401, 10.036, 24.59], [0.078, 4.786, 26.406], [5.325, 4.786, 26.41], [3.24, 1.406, 18.578], [8.186, 2.844, 22.224], [9.43, 6.535, 25.983], [8.178, 10.028, 24.403], [7.281, 4.821, 22.699], [10.009, 1.102, 15.02], [4.121, 1.148, 22.175], [7.93, 10.064, 22.166], [2.924, 3.037, 24.4], [9.434, 10.032, 25.983], [8.138, 4.787, 26.357], [8.141, 1.287, 26.358], [0.398, 8.232, 21.205], [2.884, 4.791, 26.353], [0.246, 0.748, 19.202], [1.027, 8.739, 19.123], [6.765, 8.285, 24.887], [2.92, 6.544, 24.397], [0.399, 3.037, 24.591], [2.888, 1.288, 26.352], [4.177, 6.537, 25.982], [5.328, 1.284, 26.409], [3.186, 6.48, 22.274], [1.823, 4.837, 22.528], [8.138, 8.284, 26.36], [5.903, 4.794, 20.926], [1.401, 0.778, 16.712], [3.032, 0.465, 17.207], [10.366, 9.78, 18.886], [5.825, 7.056, 16.838], [9.524, 7.006, 14.004], [4.932, 7.856, 15.498], [5.729, 8.243, 14.209], [7.085, 3.233, 20.72], [9.344, 8.477, 22.432], [1.425, 8.544, 12.853], [1.964, 2.912, 20.541], [1.0, 6.531, 16.206], [7.382, 7.6, 16.857], [8.217, 1.092, 16.968], [6.403, 1.53, 15.285], [10.05, 2.665, 12.077], [10.534, 4.587, 18.771], [4.451, 3.589, 17.618], [3.126, 9.365, 17.65], [8.75, 7.774, 15.342], [5.783, 0.856, 17.654], [5.831, 4.204, 17.572], [4.98, 7.475, 18.194], [10.038, 2.86, 17.012], [1.986, 6.809, 17.34], [6.787, 1.53, 16.832], [1.486, 6.713, 14.815], [3.23, 3.36, 19.065], [9.915, 7.541, 11.557], [10.138, 7.25, 16.479], [4.432, 3.288, 20.311], [7.078, 7.603, 14.26], [6.237, 4.921, 18.82], [4.735, 1.457, 13.224], [5.84, 5.295, 16.438], [8.914, 9.297, 15.102], [1.304, 10.097, 21.333], [3.787, 6.133, 11.407], [2.685, 4.908, 19.306], [10.091, 1.055, 16.57], [0.297, 7.061, 12.766], [0.525, 3.917, 17.49]]}, "run_times": ["melt and quench of 2 cells with the learned potential PET-MAD, 64 runs (186 atoms): 2,482 to 6,458 s each on 4 vCPUs (AMD EPYC, Intel Xeon).", "r²SCAN relaxation, 127 runs (186 atoms): 178 to 1,046 s each on 16 vCPUs (AMD EPYC, Intel Xeon).", "HSE06 single point, 4 runs (186 atoms): 775 to 1,343 s each on 16 vCPUs (AMD EPYC, Intel Xeon)."]}